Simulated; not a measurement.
{"step": "H2* → 2 H*", "covered_by": "Me-amd*, 5 in the cell, or 3.1 a nm²", "abbreviations": {"Me-amd": "N,N'-dimethylacetamidinate, C4H9N2"}, "face": "Ru(0001)", "about": "Part of a network of reactions for the thermal atomic layer deposition of Ru on itself. The slab was cut from the crystal at rev-vdW-DF2's lattice (a = 2.711, c = 4.276 Å), and is 6.4 Å thick, with its lowest 50% of atoms held. In rev-vdW-DF2's tests of this slab with Cl, CO and an adatom, a finer k-mesh than the energies' moved an energy of adsorption by up to 0.01 eV (0.5%), a wider cell (where the site was the same) by 0.01 eV (0.6%), and more held layers by 0.07 eV (3.3%), where the percentages are of those energies' mean size.", "method": "Plane-wave PAW DFT in our DFT code. rev-vdW-DF2 made the structures and vibrations, from starts that learned potentials proposed, and r²SCAN+rVV10, optB88-vdW and RPBE are single points on those structures. optB88-vdW is close kin to rev-vdW-DF2, so their agreement shows little. RPBE has no dispersion, so it binds large fragments too weakly, to the slab and to each other. A star marks what is adsorbed. Energies are electronic, with no zero-point energy unless they say so. PET-MAD ran with D3 dispersion. The slab is Ru100, with its lowest 50 atoms held, in a cell of 1.59 nm² by 25 Å, with a dipole correction. Its k-mesh is 2×2 shifted for structures and 3×3 shifted for energies, which are extrapolated from a Gaussian smearing of 0.2 eV. Each energy had a search for lower electronic states. rev-vdW-DF2's also tested for a magnet, and the other methods have spin only where it found one. In a bond or a structure the slab's atoms are marked (s) and the layer's (l), and z is from the slab's highest atom under the layer alone. Atoms count as bonded within 1.22 times the sum of their covalent radii plus 0.1 Å, and hollows of different stacking aren't told apart. Wavenumbers are with the slab held still, so by the reduced mass the stretch of a bond to one of its atoms is too low, by up to about half where that atom is much the lighter. The layer is held still too, so the stretch of a heavy atom's bond to one of its light atoms can be several times too low. The layer's copies are spectators, and whatever the equation names is added to them. Every structure has that same count, which stay whole on the slab but are arranged anew, and its energy is taken against the layer alone, as its own search arranged it, which needn't be the lowest way. What is added can squeeze the spectators into the rest of a small cell, which can cost more than on a wide face at this coverage. Only a metal atom that is added, bare or in a complex, may bond to spectators, and not if one of its ligands is their like. Any other bond to one counts as another species, and so as another step. Whether such a layer would form, or last at a process's temperature, isn't tested here. Each reactant and product is at its lowest found, in a cell of its own with the whole layer. But H2* was sought by landing the free molecule, so a lower form may lie behind a barrier. A path may pass through such a form, and the values still count from the given one.", "the_layer_alone_in_rev-vdW-DF2": {"copies_by_their_bonds": {"N to 1 Ru (×2)": 3, "N to 1 Ru; N to 2 Ru": 2}}, "search": "The learned potential PET-MAD began 18 scans and 40 guesses with the bonds half made, tried tops in 64 further arrangements of the spectators, and refined the lowest. DFT tried 3 of its lowest paths, and a lower one may exist. Moves between sites, of the spectators too, are taken to be faster than the step.", "known_errors": ["Against 15 barriers of small molecules on Ru, Rh, Ir and NiAl, derived from measurements (three are those of functionals that match molecular beams, one of them RPBE), the mean absolute error was 0.41 eV (46% of the mean size) in rev-vdW-DF2, 0.50 (55%) in r²SCAN+rVV10, 0.35 (39%) in optB88-vdW and 0.16 (18%) in RPBE. On average rev-vdW-DF2 put the 7 from the gas 0.56 eV (77%) too low, the 5 splittings on the surface 0.29 eV (31%) too low and the 3 recombinations 0.28 eV (22%) too high. In rev-vdW-DF2, 29 differences between them of over 0.2 eV (0.87 on average) were 58% off, and 86% had the right sign. So rev-vdW-DF2 missed our pass mark (0.2 eV and 25%, with differences under 50% off and 85% right in sign). RPBE met it. Trends between faces are barely tested. No measured case had a halogen, a precursor or a large ligand, or was on Mo or a silicide.", "That check is of clean faces. Among spectators only two values were checked, water's binding among O on Ru and CO's barrier to burning among O on Rh (with 0.44 of a layer, against the measured 0.5), and the mean absolute error was 0.18 eV (20% of the mean size) in rev-vdW-DF2, 0.33 (37%) in r²SCAN+rVV10, 0.18 (21%) in optB88-vdW and 0.27 (30%) in RPBE. These are too few for a pass.", "A lower arrangement may exist. A fragment that is no step's reactant has seldom had such a start.", "Of 161 random states and tops on covered faces, a search twice as long from another seed found one lower by over 0.1 eV for 29 (18%), by 1.12 eV at most, and only a higher one for 25. It found one for 1 of the 2 that had none.", "In 14 random cases with no spin in the narrower cells, VASP's r²SCAN+rVV10 gave the saddles' heights over their two ends within 0.008 eV of this program's on average (1.0% of their mean size), and 0.04 eV at worst."], "outcome": "In DFT a rough band between a minimum of the reactants and one of the products showed no saddle above both, so the top is the highest minimum on it.", "top_above_the_reactants_eV": {"covered": {"rev-vdW-DF2": 0.04, "r²SCAN+rVV10": 0.04, "optB88-vdW": 0.03, "RPBE": -0.01, "range": "0.05 eV, of values near zero (0.01 eV without RPBE)"}, "clean": {"rev-vdW-DF2": 0.04, "r²SCAN+rVV10": 0.02, "optB88-vdW": 0.05, "RPBE": 0.04}}, "top_above_the_free_molecule_eV": {"covered": {"rev-vdW-DF2": -0.3, "r²SCAN+rVV10": -0.46, "optB88-vdW": -0.22, "RPBE": 0.03, "range": "0.49 eV, 194% of their mean size (0.24 eV without RPBE)", "signs": "too near zero to tell"}, "clean": {"rev-vdW-DF2": -0.49, "r²SCAN+rVV10": -0.67, "optB88-vdW": -0.39, "RPBE": -0.25}}, "top_above_the_products_eV": {"covered": {"rev-vdW-DF2": 0.86, "r²SCAN+rVV10": 0.94, "optB88-vdW": 0.82, "RPBE": 0.8, "range": "0.14 eV, 16% of their mean size (0.12 eV without RPBE)"}, "clean": {"rev-vdW-DF2": 0.75, "r²SCAN+rVV10": 0.79, "optB88-vdW": 0.72, "RPBE": 0.7}}, "reaction_energy_eV": {"covered": {"rev-vdW-DF2": -0.81, "r²SCAN+rVV10": -0.9, "optB88-vdW": -0.79, "RPBE": -0.8, "range": "0.11 eV, 13% of their mean size (0.11 eV without RPBE)", "signs": "agree"}, "clean": {"rev-vdW-DF2": -0.71, "r²SCAN+rVV10": -0.77, "optB88-vdW": -0.67, "RPBE": -0.66}}, "rise_of_the_top_from_the_clean_face_eV": {"rev-vdW-DF2": 0.19, "r²SCAN+rVV10": 0.21, "optB88-vdW": 0.17, "RPBE": 0.28, "range": "0.11 eV, 52% of their mean size (0.04 eV without RPBE)", "signs": "agree"}, "entrance": "PET-MAD pressed the molecule through the layer onto the slab and lifted it off in several ways, and DFT relaxed only the highest point of the lowest one or two, with the height of its centre held and springs that keep its bonds from stretching far, which can raise it. A point whose layer then moved by over 0.8 Å is passed over, so the easiest way in may be lower. It lay 6.6 Å from the slab, and at 0.06 eV against the free molecule in rev-vdW-DF2. So no clear barrier over the gas was seen, but the potential may hide one further in. The layer moved by up to 0.4 Å in that relaxation, so a point further in may lie higher.", "rates": {"about": "By transition-state theory, at kT/h over the highest in free energy of the top and the two sides, with no tunnelling, diffusion or count of equivalent paths. Where two fragments meet, a constant is per site, and is to be multiplied by both coverages. The adsorbate's atoms vibrate harmonically on a rigid slab, with imaginary modes and those under 50 cm⁻¹ raised to that, which understates the entropy of what is loosely bound. They leave out the layer's own vibrations and the entropy of its arrangements.", "°C": [200, 300, 400], "forward": {"rev-vdW-DF2_zero_point_change_to_the_top_eV": -0.02, "rev-vdW-DF2_prefactor_over_the_top_at_300_°C_per_s": "1.8e+13", "log10_rate_constant_per_s": {"rev-vdW-DF2": [12.9, 13.1, 13.1], "r²SCAN+rVV10": [13.0, 13.1, 13.1], "optB88-vdW": [13.0, 13.1, 13.1], "RPBE": [13.0, 13.1, 13.1], "range": [0.1, 0.0, 0.0], "range_without_RPBE": [0.1, 0.0, 0.0]}}, "backward": {"rev-vdW-DF2_zero_point_change_to_the_top_eV": 0.0, "rev-vdW-DF2_prefactor_over_the_top_at_300_°C_per_s": "5.7e+13", "log10_rate_constant_per_s": {"rev-vdW-DF2": [4.5, 6.2, 7.4], "r²SCAN+rVV10": [3.6, 5.4, 6.8], "optB88-vdW": [4.8, 6.4, 7.6], "RPBE": [4.7, 6.3, 7.5], "range": [1.2, 1.0, 0.8], "range_without_RPBE": [1.2, 1.0, 0.8]}}, "from_the_gas": {"about": "Of an ideal gas that is trapped at every collision, and then either leaves or takes this step, on 15 sites a nm². It assumes a free way to where the path begins, which may be a ready hole in the layer, so the real chance may be orders of magnitude lower.", "collisions_per_site_and_s_at_10_Pa": [57000.0, 52000.0, 48000.0], "log10_chance_per_collision_if_the_way_in_is_free": {"rev-vdW-DF2": [0.0, 0.0, -0.1], "r²SCAN+rVV10": [0.0, 0.0, 0.0], "optB88-vdW": [-0.1, -0.2, -0.3], "RPBE": [-2.6, -2.3, -2.1], "range": [2.6, 2.3, 2.1], "range_without_RPBE": [0.1, 0.2, 0.3]}}}, "in_rev-vdW-DF2": {"apart": {"H2*": "H to 1 Ru (×2)", "H*": "H to 3 Ru"}, "along_the_path": {"before": {"eV_against_the_top_on_the_structures_mesh": 0.0, "parting_H1–H2_Å": 0.96, "bonded": "H to 1 Ru (×2)"}, "top": {"eV_against_the_top_on_the_structures_mesh": 0.0, "parting_H1–H2_Å": 0.96, "bonded": "H to 1 Ru (×2)"}, "after": {"eV_against_the_top_on_the_structures_mesh": -0.55, "parting_H1–H2_Å": 2.78, "bonded": "H to 2 Ru; H to 3 Ru"}}, "at_the_top": {"bonds_to_the_slab_Å": {"H1–Ru(s)": [1.71], "H2–Ru(s)": [1.72]}, "own_bonds_Å": {"H1–H2": 0.96}, "bader_charge_e": -0.1, "bader_charges_e": {"H1": -0.06, "H2": -0.04}, "work_function_eV": {"the_layer_alone": 2.63, "with_it": 2.58}, "wavenumbers_cm-1": "184 296 423 711 1767 2070", "to_the_nearest_spectators_Å": ["H1–N(l) 2.65", "H2–H(l) 2.75", "H1–C(l) 2.75"], "structure_Å": "H1 0.00 0.00 1.66; H2 0.92 -0.24 1.53; Ru(s) 0.26 0.01 -0.03; N(l) -2.61 -0.11 2.06; H(l) 1.64 -2.83 2.12; C(l) 0.54 2.41 2.88"}}, "notes": ["Some of the clean face's values are from a cell of another width."], "doubts": ["Some of these results are doubtful; see the notes after them."], "notes_on_the_results": {"doubts": ["In rev-vdW-DF2 2 of 5 starts of H2* didn't stay as they were. The lowest of those became 2 H*, 0.52 eV below the given state, which may be short-lived.", "On PET-MAD 9 of 40 starts of H2* on the clean face broke up, so it may split as it lands. Its state is only the lowest that stayed whole."]}, "run_times": ["a search for a fragment's layers with the learned potential PET-MAD (220 atoms): 5,787 s on 16 vCPUs (AMD EPYC).", "anneals by molecular dynamics, and relaxations with a learned potential, and not DFT (175 atoms): 136 s on one shared H100.", "relaxations with a learned potential, and not DFT (175 atoms): 3 s on one shared H100.", "rev-vdW-DF2 relaxation of a slab in our DFT code, 4 runs (175 atoms): 212 to 501 s each on 16 vCPUs (AMD EPYC).", "rev-vdW-DF2 single point on a slab in our DFT code, with a search for lower electronic states, 3 runs (175 to 177 atoms): 58 to 1,505 s each on 16 vCPUs (AMD EPYC).", "a search for a fragment's poses with the learned potential PET-MAD (102 atoms): 235 s on 16 vCPUs (AMD EPYC).", "a search for a step's saddles with the learned potential PET-MAD, 2 runs (102 to 177 atoms): 951 to 2,193 s each on 16 vCPUs (AMD EPYC).", "a search for a fragment's poses among spectators with the learned potential PET-MAD (177 atoms): 1,874 s on 16 vCPUs (AMD EPYC).", "rev-vdW-DF2 search for a saddle and its ends in our DFT code, with the learned potential PET-MAD choosing the steps (177 atoms): 6,412 s on 16 vCPUs (AMD EPYC).", "r²SCAN+rVV10 single point on a slab in our DFT code, with a search for lower electronic states, 2 runs (175 to 177 atoms): 311 to 916 s each on 16 vCPUs (AMD EPYC, Intel Xeon).", "optB88-vdW single point on a slab in our DFT code, with a search for lower electronic states, 2 runs (175 to 177 atoms): 117 to 344 s each on 16 vCPUs (AMD EPYC, Intel Xeon).", "RPBE single point on a slab in our DFT code, with a search for lower electronic states, 2 runs (175 to 177 atoms): 86 to 238 s each on 16 vCPUs (AMD EPYC, Intel Xeon).", "rev-vdW-DF2 force constants of an adsorbate by finite differences in our DFT code (177 atoms): 1,185 s on 16 vCPUs (Intel Xeon)."]}